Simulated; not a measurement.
{"formula": "C32H24N2O2", "space_group": "P-1", "property": "electric field gradients and quadrupole couplings", "method": {"name": "r²SCAN+rVV10", "program": "dft", "known_error": "In our tests on 74 crystals, 83 quadrupole couplings of various elements lay typically 10% from the measured ones, and within 25% four times in five, though small ones can be far off."}, "notes": ["The gradients are for atoms at rest. Vzz is the tensor's principal value of largest size. A coupling is the size of eQVzz/h, for the isotope's tabulated quadrupole moment Q (Stone, IAEA, INDC(NDS)-0833, 2021). A site's number counts its element's sites in the structure's order.", "Our tests had no ²H, and no ¹⁴N in a molecule. Where water or a CH₃, NH₃ or NH₄ group turns, a measured coupling is an average, and can be far smaller.", "The remaining notes are on the crystal's structure and ground state.", "In a crystal of molecules, the gap in r²SCAN+rVV10 was typically 35 to 45% narrower than by G₀W₀ in our tests."], "values": {"sites": {"C1": {"Vzz_1e21_V_per_m2": 1.74, "asymmetry": 0.1}, "C2": {"Vzz_1e21_V_per_m2": -3.37, "asymmetry": 0.08}, "C3": {"Vzz_1e21_V_per_m2": 2.76, "asymmetry": 0.17}, "C4": {"Vzz_1e21_V_per_m2": 4.55, "asymmetry": 0.27}, "C5": {"Vzz_1e21_V_per_m2": 1.83, "asymmetry": 0.76}, "C6": {"Vzz_1e21_V_per_m2": 3.18, "asymmetry": 0.11}, "C7": {"Vzz_1e21_V_per_m2": 1.77, "asymmetry": 0.63}, "C8": {"Vzz_1e21_V_per_m2": 2.69, "asymmetry": 0.13}, "C9": {"Vzz_1e21_V_per_m2": 2.71, "asymmetry": 0.21}, "C10": {"Vzz_1e21_V_per_m2": 2.66, "asymmetry": 0.36}, "C11": {"Vzz_1e21_V_per_m2": 3.08, "asymmetry": 0.41}, "C12": {"Vzz_1e21_V_per_m2": 3.39, "asymmetry": 0.25}, "C13": {"Vzz_1e21_V_per_m2": 3.03, "asymmetry": 0.12}, "C14": {"Vzz_1e21_V_per_m2": 2.75, "asymmetry": 0.13}, "C15": {"Vzz_1e21_V_per_m2": 2.53, "asymmetry": 0.41}, "C16": {"Vzz_1e21_V_per_m2": 2.84, "asymmetry": 0.17}, "H1": {"Vzz_1e21_V_per_m2": 2.85, "asymmetry": 0.07, "isotope": "2H", "quadrupole_coupling_size_MHz": 0.197, "highest_NQR_line_MHz": 0.151}, "H2": {"Vzz_1e21_V_per_m2": 2.94, "asymmetry": 0.09, "isotope": "2H", "quadrupole_coupling_size_MHz": 0.203, "highest_NQR_line_MHz": 0.157}, "H3": {"Vzz_1e21_V_per_m2": 2.73, "asymmetry": 0.07, "isotope": "2H", "quadrupole_coupling_size_MHz": 0.188, "highest_NQR_line_MHz": 0.145}, "H4": {"Vzz_1e21_V_per_m2": 2.67, "asymmetry": 0.09, "isotope": "2H", "quadrupole_coupling_size_MHz": 0.185, "highest_NQR_line_MHz": 0.143}, "H5": {"Vzz_1e21_V_per_m2": 2.64, "asymmetry": 0.09, "isotope": "2H", "quadrupole_coupling_size_MHz": 0.182, "highest_NQR_line_MHz": 0.141}, "H6": {"Vzz_1e21_V_per_m2": 2.91, "asymmetry": 0.08, "isotope": "2H", "quadrupole_coupling_size_MHz": 0.201, "highest_NQR_line_MHz": 0.155}, "H7": {"Vzz_1e21_V_per_m2": 2.69, "asymmetry": 0.08, "isotope": "2H", "quadrupole_coupling_size_MHz": 0.186, "highest_NQR_line_MHz": 0.143}, "H8": {"Vzz_1e21_V_per_m2": 2.89, "asymmetry": 0.07, "isotope": "2H", "quadrupole_coupling_size_MHz": 0.2, "highest_NQR_line_MHz": 0.153}, "H9": {"Vzz_1e21_V_per_m2": 2.78, "asymmetry": 0.07, "isotope": "2H", "quadrupole_coupling_size_MHz": 0.192, "highest_NQR_line_MHz": 0.148}, "H10": {"Vzz_1e21_V_per_m2": 2.87, "asymmetry": 0.04, "isotope": "2H", "quadrupole_coupling_size_MHz": 0.198, "highest_NQR_line_MHz": 0.151}, "H11": {"Vzz_1e21_V_per_m2": 2.86, "asymmetry": 0.06, "isotope": "2H", "quadrupole_coupling_size_MHz": 0.197, "highest_NQR_line_MHz": 0.151}, "H12": {"Vzz_1e21_V_per_m2": 2.9, "asymmetry": 0.06, "isotope": "2H", "quadrupole_coupling_size_MHz": 0.201, "highest_NQR_line_MHz": 0.153}, "O": {"Vzz_1e21_V_per_m2": 17.3, "asymmetry": 0.59, "isotope": "17O", "quadrupole_coupling_size_MHz": 10.7, "highest_NQR_line_MHz": 3.03}, "N": {"Vzz_1e21_V_per_m2": -9.86, "asymmetry": 0.26, "Vzz_axis": "at 56° to its shortest bond (to C)", "isotope": "14N", "quadrupole_coupling_size_MHz": 4.88, "highest_NQR_line_MHz": 3.97}}}, "structure": {"cell": {"a": 8.543, "b": 8.901, "c": 8.975, "alpha": 61.38, "beta": 66.47, "gamma": 69.39}, "sites": [["C", "2i", 0.0018, 0.2244, 0.2605], ["C", "2i", 0.048, 0.3614, 0.2548], ["C", "2i", 0.084, 0.1667, 0.1213], ["C", "2i", 0.1554, 0.6521, 0.4689], ["C", "2i", 0.1773, 0.4475, 0.1039], ["C", "2i", 0.2004, 0.1662, 0.748], ["C", "2i", 0.2155, 0.2391, 0.9775], ["C", "2i", 0.2628, 0.3831, 0.9669], ["C", "2i", 0.2786, 0.1006, 0.6171], ["C", "2i", 0.2998, 0.172, 0.8362], ["C", "2i", 0.3255, 0.6719, 0.9553], ["C", "2i", 0.3867, 0.475, 0.8201], ["C", "2i", 0.4189, 0.6183, 0.8141], ["C", "2i", 0.443, 0.9584, 0.3411], ["C", "2i", 0.4586, 0.0354, 0.5695], ["C", "2i", 0.4798, 0.11, 0.7875], ["H", "2i", 0.0424, 0.0609, 0.1282], ["H", "2i", 0.1009, 0.8372, 0.6301], ["H", "2i", 0.0614, 0.2199, 0.7795], ["H", "2i", 0.1094, 0.7925, 0.4013], ["H", "2i", 0.188, 0.588, 0.3801], ["H", "2i", 0.1967, 0.103, 0.5496], ["H", "2i", 0.2685, 0.6337, 0.5089], ["H", "2i", 0.304, 0.0096, 0.3686], ["H", "2i", 0.3481, 0.7866, 0.9517], ["H", "2i", 0.4553, 0.4317, 0.7124], ["H", "2i", 0.4395, 0.8884, 0.1458], ["H", "2i", 0.5151, 0.6886, 0.7035], ["O", "2i", 0.0214, 0.5751, 0.6183], ["N", "2i", 0.2095, 0.5902, 0.0958]], "relaxed_in": "r²SCAN+rVV10", "starting_structure": "a measured one from the Crystallography Open Database"}, "ground_state": {"method": "r²SCAN+rVV10", "program": "dft", "energy_above_hull_meV_per_atom": 197, "magnetic_order": "none"}, "notes_on_the_results": {"notes": ["By Löwdin's projections, N's p orbital along the axis of Vzz holds 1.61 electrons, and the two across it 1.14 each on average. These counts move charge from anions to cations, so they compare only between sites with like neighbours, and to about 0.03 electron. In our tests such counts followed large changes of a gradient, but not always those of about 10%."]}, "run_times": {"this_property": ["r²SCAN+rVV10 single point with electric field gradients (60 atoms, 80 k-points): 40 s on 16 vCPUs (Intel Xeon).", "r²SCAN+rVV10 single point (60 atoms, 80 k-points): 58 s on 16 vCPUs (Intel Xeon).", "Together these used 26 vCPU-minutes."]}}